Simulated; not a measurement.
{"formula": "Sr3Co2NbO9", "space_group": "C2", "property": "orbital make-up of the electronic states", "method": {"name": "r²SCAN+U (U = 2.3 eV on Co), with Löwdin's projections of the states", "program": "our DFT code", "known_error": "In our tests on eleven compounds of Cr to Ni, VASP's U, which acts on other orbitals than our DFT code's, gave the d states 1 to 9 points more of the valence edge, in one made the lowest empty state another band's, and moved the d states' centre up by up to 0.4 eV and the anion's p down by up to 0.6 in the five where those were compared, while another choice of orbitals often changes a share by 10 to 60% of itself."}, "notes": ["Our DFT code projects the states on free atoms' orbitals, made orthogonal by Löwdin's method, and our own script averages over energy, so counts and shares are approximate.", "A shell's centre is the mean energy of the middle 80% of its filled states, over all its element's atoms, and its marks are the means around their 10% and 90% points. Its count includes its share of the bonds, so a formally empty shell has one too.", "What a shell has below the lowest energy that is counted, as in the 2s bands of N, O and F, is left out, so its count can be short.", "Energies are from the valence-band top, and states are counted down to −12 eV. A shell may have gaps between its marks, so its centre is a mean and needn't be a level. Weight in a distant band can pull a mark far out, and the centre too.", "The U lowers the filled states of the shell that it acts on and raises the empty ones, so these figures depend on its size.", "The shares of the highest filled and the lowest empty state are means over any states that are degenerate with them. Those within 0.3 eV can differ, since a flatter band nearby can outweigh that state.", "The rest of the states lies in shells that aren't named, such as most elements' outer s, or in no orbital, as between the atoms. Most metals' empty p shells aren't projected on, so their neighbours' counts and shares take in part of that weight.", "The empty d shell of Sr is projected on for the shares, and not for the counts.", "The d shell of Sr is wide enough to take in part of the neighbours' states, so its weight in the filled states can be too high.", "The remaining notes are on the crystal's structure and ground state.", "In our tests on oxides, the gap in r²SCAN with a U missed measured ones by 0.5 eV on average, and was about as often too wide as too narrow.", "r²SCAN+U can choose the wrong magnetic order, or give one to a crystal that really has none.", "With a U, an order of the d orbitals can distort a crystal far more than it really does."], "caution": "The crystal's structure or ground state is in some doubt; see the notes after the results.", "structure": {"cell": {"a": 9.607, "b": 5.559, "c": 6.803, "beta": 90.53}, "sites": [["Sr", "2a", 0, 0, 0], ["Sr", "4c", 0.1655, 0.5006, 0.3239], ["Co", "4c", 0.1667, 0.5024, 0.8389], ["Nb", "2b", 0, 0.0051, 0.5], ["O", "2a", 0, 0.4845, 0], ["O", "4c", 0.0824, 0.7708, 0.6727], ["O", "4c", 0.0851, 0.273, 0.6656], ["O", "4c", 0.1669, 0.0114, 0.3352], ["O", "4c", 0.25, 0.2051, 0.9941]], "relaxed_in": "r²SCAN+U (U = 2.3 eV on Co)", "starting_structure": "a calculated one from the Alexandria database"}, "values": {"filled_shells": {"Co 3d": {"electrons_per_atom": 6.8, "centre_eV": -4.89, "lower_mark_eV": -6.8, "upper_mark_eV": -1.4}, "Nb 4d": {"electrons_per_atom": 2.6, "centre_eV": -4.17, "lower_mark_eV": -5.6, "upper_mark_eV": -2.5}, "O 2p": {"electrons_per_atom": 5.1, "centre_eV": -2.58, "lower_mark_eV": -5.2, "upper_mark_eV": -0.8}}, "shares_within_0.3_eV_of_the_valence_band_top_percent": {"O 2p": 72, "Co 3d": 22, "Nb 4d": 1, "the rest": 5}, "shares_within_0.3_eV_of_the_conduction_band_bottom_percent": {"O 2p": 65, "Co 3d": 28, "Nb 4d": 1, "the rest": 5}, "shares_of_the_highest_filled_state_percent": {"O 2p": 72, "Co 3d": 23, "the rest": 5}, "shares_of_the_lowest_empty_state_percent": {"O 2p": 62, "Co 3d": 30, "Nb 4d": 2, "the rest": 5}}, "ground_state": {"method": "r²SCAN+U", "program": "our DFT code", "energy_above_hull_meV_per_atom": 36, "magnetic_order": "antiferromagnetic"}, "notes_on_the_results": {"notes": ["The remaining notes are on the crystal's structure and ground state.", "The crystal's relaxation began in space group P-3m1 with 15 atoms in the primitive cell, and didn't keep that symmetry.", "The electrons with a U may settle in several states, and this is the lowest that a search found in this cell."]}, "run_times": {"this_property": ["Our DFT code, r²SCAN+U single point with density of states, 2 runs (30 atoms, 90 k-points, 480-point k-mesh for the density of states, spin-polarised): 7.5 to 7.9 min each on 16 vCPUs (AMD EPYC).", "Of these, the runs added for the analysis of the shells (methods run: r²SCAN+U) used 2.0 vCPU-hours.", "Of these, the runs added for the analysis of the band edges (methods run: r²SCAN+U) used 2.1 vCPU-hours.", "A calculation may also rest on runs that weren't added for it."]}}